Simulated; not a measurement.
{"formula": "Mg2NF", "space_group": "I4_1/amd", "property": "point defect", "of": {"defect": "interstitial N"}, "method": {"name": "r²SCAN supercell at one k-point, searched from several starting structures in PBEsol, relaxed in VASP, given its energies by single points in our DFT code, corrected for its size, and set against HSE06's band edges", "program": "VASP 6.6.1 for the supercells' structures, with our DFT code for their energies, our DFT code for the band edges and the permittivity, and pydefect 0.10.1 for the correction", "known_error": "This sort of defect wasn't checked systematically, but donors' levels deeper than 0.1 eV were 0.4 eV from measured ones on average, and anion vacancies' 0.6 eV; formation energies were 0.5 eV off for Schottky and Frenkel pairs, nearly all in halides, and a like calculation of neutral oxygen vacancies was 0.8 eV off. All those tests but the oxygen vacancies' had VASP's energies for the supercells, and not our DFT code's. The cells weren't relaxed again in our DFT code, which would usually change the energies only slightly. A capture's relaxation and emission peak are more sensitive to that."}, "notes": ["Charges from +3 to −3 were calculated, in a supercell of 72 atoms whose images lie 10.1 Å apart. There, at one mean-value k-point, away from Γ, VASP relaxed 31 defect structures with PBEsol, and then, with r²SCAN, the best at each charge that the defect held. A relaxation stops, often at its first step in the second functional, once it is predicted to gain under 4 meV more in the first or 8 meV in the second, and that gain is counted. One that runs out of steps may have up to 50 meV left. The size correction (after Kumagai and Oba) uses a static permittivity of 9.0 to 12.5 by axis.", "F₂ and N₂ are taken as no richer than at 1000 K and 1 bar, and all else is at 0 K.", "The remaining notes are on the crystal's structure and ground state.", "The gap in r²SCAN is typically 20 to 30% too narrow, by our tests."], "structure": {"origin_choice": 2, "cell": {"a": 4.173, "c": 10.054}, "sites": [["Mg", "8e", 0, 0.25, 0.0874], ["N", "4a", 0, 0.75, 0.125], ["F", "4b", 0, 0.25, 0.375]], "relaxed_in": "r²SCAN", "starting_structure": "a calculated one from the Materials Project"}, "values": {"host_band_gap_eV": 3.6, "stable_charges": [2, 1, 0, -1], "transition_levels": [{"charges": "+2/+1", "above_valence_band_eV": 0.4, "below_conduction_band_eV": 3.2}, {"charges": "+1/0", "above_valence_band_eV": 2.01, "below_conduction_band_eV": 1.59}, {"charges": "0/-1", "above_valence_band_eV": 2.62, "below_conduction_band_eV": 0.98}], "formation_energy_with_fermi_level_at_valence_band_top_eV": {"+3": 1.68, "+2": 1.62, "+1": 2.03, "0": 4.04, "-1": 6.65}, "formation_energy_with_fermi_level_in_mid_gap_eV": 3.83, "growth_for_these_energies": {"favours_the_defect": "most", "chemical_potentials_from_elements_at_0_K_eV": {"N": -1.03}, "in_equilibrium_with": ["N₂ gas at 1000 K and 1 bar"]}, "opposite_growth": {"chemical_potentials_from_elements_at_0_K_eV": {"N": -2.31}, "in_equilibrium_with": ["elemental Mg", "solid Mg₃N₂ from the Materials Project"], "adds_to_formation_energy_eV": 1.27}, "unpaired_electrons": {"+2": 1, "+1": 2, "0": 1, "-1": 0}, "capture_of_a_carrier": {"charge_before": 0, "captures": "hole", "zero_phonon_line_eV": 2.01, "relaxation_energy_eV": 1.07, "mean_phonon_energy_meV": 86, "huang_rhys_factor": 12.4, "classical_barrier_to_nonradiative_capture_eV": 0.21, "emission_peak_if_radiative_eV": 0.94, "emission_width_at_300_K_eV": 0.74}}, "ground_state": {"method": "r²SCAN", "program": "our DFT code", "energy_above_hull_meV_per_atom": 4, "magnetic_order": "none"}, "notes_on_the_results": {"notes": ["Aligned by the mean electrostatic potential, HSE06's valence-band top lies 0.63 eV below r²SCAN's, and its conduction-band bottom 0.07 eV above r²SCAN's, whose gap is 2.90 eV with the supercell's settings. Unless it is said below, a deep level stays put while those edges move, so its depth changes by that edge's shift.", "The formation energies and levels are from single points in our DFT code with r²SCAN, at the same k-point, on the structures that VASP relaxed: the perfect cell's and the defect's at charges of +3, +2, +1, 0 and −1. The elements' energies are our DFT code's too, as the chemical potentials are. The structures, the spins, the orbitals that decide which states count and the relaxation that follows a capture are VASP's. So are r²SCAN's own gap and band edges above, and the energy by which the perfect crystal traps a carrier, which therefore compares only roughly with the energies here.", "At a charge of −1, it has 1 N at 1.59 Å and 1 Mg at 1.92 Å. At a charge of 0, with one unpaired electron and 83% of the atoms' spin on two N, it has 1 N at 1.41 Å. At a charge of +1, with two unpaired electrons and 84% of the atoms' spin on two N, it has 1 N at 1.30 Å. At a charge of +2, with one unpaired electron and 83% of the atoms' spin on two N, it has 1 N at 1.24 Å.", "At a charge of +3 it or the atoms near it can rearrange, but the best such structure that was found misses being stable by 0.06 eV where it comes nearest: it has 1 N at 1.19 Å.", "These energies put the crystal 4 meV per atom above its competing phases of other formulas, which is within the functional's error, so it is taken as level with them, which narrows the chemical potentials' range or fixes them. From its element at 0 K, whatever else that would form, it costs 1.03 eV less.", "At a charge of 0 the defect can capture a hole from the valence-band top, which frees 2.01 eV. The atoms then move, by 1.5 amu^½ Å in mass-weighted distance, and give 1.07 eV to phonons, so the emission peaks at 0.94 eV. Of that relaxation, 0.37 eV is the correction for the cell's size, mostly for the ions' polarisation beyond it. The motion and its forces are only those within the cell. By the forces that set off that motion, the phonons' mean energy is 86 meV, and so the Huang–Rhys factor is 12. That makes the band 0.72 eV wide at half its height in the cold, and 0.74 eV at 300 K. The two states' parabolas cross 0.21 eV up, which is the classical barrier to capture without light. Any error in HSE06's gap passes into these energies. Stiff modes rule the phonons' mean energy, so the Huang–Rhys factor is a lower bound. The hole is taken from its band's edge, though by this method it first traps itself in this crystal, by 0.33 eV, which would lower the zero-phonon line by as much. In our tests in GaN, this method's emission peaks were 0.15 to 0.9 eV too low.", "The size correction reaches 2.0 eV, so the energy at a charge of +3 is less sure. The level (+2/+1) lies inside r²SCAN's own valence band, and would leave the gap if it moved with that edge to HSE06's. By this method, the last hole at a charge of +2 is bound hardly more deeply, if at all, than one that traps itself in the perfect crystal, which gains 0.33 eV with its self-interaction avoided. So it may belong or pass to the host, and that charge may not be stable. Each charge's spin was chosen at a k-point that splits degenerate levels, and in PBEsol unless another came close there, so a higher one may be the true one. Only its likeliest places were calculated, so a lower one may have been missed. Only the nearest neighbours are listed, so longer bonds may be left out. HSE06 often makes so wide a gap too narrow, by a few tenths of an eV or, in the widest, by over 2 eV, so levels may lie further from one edge or both than is given, and one just inside the true gap may be missed. The edges' error also passes into the formation energies of charged states, and of those with a shallow or localised carrier."]}, "run_times": {"this_property": ["Our DFT code, r²SCAN single point, 7 runs: from 5 s (8 atoms, 128 k-points) to 34 s (73 atoms, 1 k-point, spin-polarised, charged cell) on 4 vCPUs, summing to 2.8 min.", "Our DFT code, HSE06 single point with band energies (8 atoms, 147 k-points, bands at 2 k-points): 20 s on 16 vCPUs (AMD EPYC).", "Our DFT code, r²SCAN single point with band energies (8 atoms, 243 k-points, bands at 4 k-points): 4 s on 4 vCPUs (AMD EPYC).", "Our DFT code, r²SCAN DFPT Γ-point phonons, permittivity and Born charges with their ground state (8 atoms, 200 k-points, further k-points of its own for the field's response): 12 s on 16 vCPUs (AMD EPYC).", "pydefect, finite-size charge corrections, 35 runs: 2 to 3 s each on 4 vCPUs, summing to 84 s.", "Its runs, timed or not, include those on the perfect crystal, and any on an element, but not those behind its hull of competing phases."]}}